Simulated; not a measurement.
{"formula": "Rb3K2TeO6", "space_group": "C2/m", "property": "band gap", "method": {"name": "HSE06, without phonons or spin–orbit coupling", "program": "dft", "known_error": "We have no test on such magnets, and in our tests on 44 magnetic insulators of 3d metals HSE06 missed the measured gap by 0.7 eV on average."}, "notes": ["HSE06 with spin–orbit coupling isn't set up here for magnets.", "Spin–orbit coupling, which is left out, may change this gap.", "The remaining notes are on the crystal's structure and ground state.", "Without a U, r²SCAN can turn an insulating oxide or halide with moments into a metal.", "r²SCAN can give a metal moments that are too large, or that the real one lacks, and can choose the wrong order."], "caution": "The crystal's structure or ground state is in some doubt; see the notes after the results.", "values": {"band_gap_eV": 0.66, "gap_type": "direct", "valence_top_at": "Γ", "conduction_bottom_at": "Γ", "least_direct_gap_eV": 0.66, "band_gap_with_spin_orbit_eV": null, "sizes_of_the_largest_moments_within_atomic_spheres_μB": {"O": 0.25}}, "structure": {"cell": {"a": 6.532, "b": 11.18, "c": 6.506, "beta": 109.57}, "sites": [["Rb", "2a", 0, 0, 0], ["Rb", "4g", 0, 0.3236, 0], ["K", "4h", 0, 0.1658, 0.5], ["Te", "2d", 0, 0.5, 0.5], ["O", "4i", 0.3201, 0, 0.6865], ["O", "8j", 0.1841, 0.3763, 0.6822]], "relaxed_in": "r²SCAN", "starting_structure": "a calculated one from the Alexandria database"}, "ground_state": {"method": "r²SCAN", "program": "dft", "energy_above_hull_meV_per_atom": 69, "band_gap_eV": 0.0, "band_gap_with_spin_orbit_eV": 0.0, "magnetic_order": "ferromagnetic", "kind_of_order_is_decided_in_this_method": false}, "notes_on_the_results": {"notes": ["Both edges belong to the minority spin.", "The structure was relaxed as a metal's, since r²SCAN leaves it no gap.", "The remaining notes are on the crystal's structure and ground state.", "The magnetic order is undecided, since the lowest states are too close to rank with confidence.", "The ground state's Fermi level lies about 0.1 eV below a gap of about 2.6 eV, with 1 hole between them for every 12 atoms."]}, "run_times": {"this_property": ["HSE06 single point with band energies, 2 runs (12 atoms, 64 k-points, spin-polarised): 53 s (bands at 7 k-points) and 98 s (bands at 5 k-points) on 16 vCPUs (Intel Xeon)."]}}